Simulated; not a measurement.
{"formula": "LiTl2MnCl5", "space_group": "Cmc2_1", "property": "a calculation that gave no result", "of": {"calculation": "magnetocrystalline anisotropy", "settings": {"functional": "r2SCAN", "self-consistent": false}}, "method": {"name": "magnetocrystalline anisotropy, for the crystal as relaxed in r²SCAN+U+rVV10 (U = 1.7 eV on Mn)", "program": "dft"}, "notes": ["The remaining notes are on the crystal's structure and ground state.", "In our tests on five chlorides and bromides, the gap in r²SCAN with a U was up to 1.5 eV too narrow.", "With spin–orbit coupling a gap in r²SCAN+U+rVV10 is usually too narrow, so it needn't be nearer the real one than the gap without.", "r²SCAN+U+rVV10 can choose the wrong magnetic order, or give one to a crystal that really has none."], "caution": "The crystal's structure or ground state is in some doubt; see the notes after the results.", "structure": {"cell": {"a": 3.9, "b": 17.911, "c": 13.059}, "sites": [["Li", "4a", 0, 0.0591, 0], ["Tl", "4a", 0, 0.3679, 0.14], ["Tl", "4a", 0, 0.3953, 0.7674], ["Mn", "4a", 0, 0.2915, 0.4291], ["Cl", "4a", 0, -0.0015, 0.1538], ["Cl", "4a", 0, 0.154, 0.4495], ["Cl", "4a", 0, 0.1887, 0.0606], ["Cl", "4a", 0, 0.2181, 0.8016], ["Cl", "4a", 0, 0.4345, 0.4019]], "relaxed_in": "r²SCAN+U+rVV10 (U = 1.7 eV on Mn)", "starting_structure": "a calculated one from the Alexandria database"}, "ground_state": {"method": "r²SCAN+U+rVV10", "program": "dft", "energy_above_hull_meV_per_atom": 26, "magnetic_order": "antiferromagnetic", "kind_of_order_is_decided_in_this_method": false}, "notes_on_the_results": {"notes": ["The anisotropy is not settled, since the spins' response to spin–orbit coupling comes out unstable in second variation. Self-consistent runs, which don't need that response, weren't made. An unstable response may be the method's fault, or the calculated collinear order may be no minimum.", "The remaining notes are on the crystal's structure and ground state.", "The magnetic order is undecided, since the lowest states are too close to rank with confidence."]}, "run_times": {"this_calculation": ["r²SCAN single point with force-theorem magnetic anisotropy, stopped by an error, 3 runs (18 atoms, 20 k-points, spin-polarised): 69 s to 2.0 min each on 16 vCPUs (Intel Xeon), summing to 4.6 min.", "r²SCAN single point (18 atoms, 20 k-points, spin-polarised): 55 s on 4 vCPUs (Intel Xeon).", "pymatgen, Ewald sums of magnetic dipoles: 1 s on 4 vCPUs (AMD EPYC).", "Together these used 78 vCPU-minutes."]}}